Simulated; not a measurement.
{"formula": "C12H14Cl2N2O2", "space_group": "C2/c", "property": "electric field gradients and quadrupole couplings", "method": {"name": "r²SCAN+rVV10", "program": "dft", "known_error": "In our tests on 74 crystals, 83 quadrupole couplings of various elements lay typically 10% from the measured ones, and within 25% four times in five, though small ones can be far off."}, "notes": ["The gradients are for atoms at rest. Vzz is the tensor's principal value of largest size. A coupling is the size of eQVzz/h, for the isotope's tabulated quadrupole moment Q (Stone, IAEA, INDC(NDS)-0833, 2021). A site's number counts its element's sites in the structure's order.", "Our tests had no ²H, and no ¹⁴N in a molecule. Where water or a CH₃, NH₃ or NH₄ group turns, a measured coupling is an average, and can be far smaller.", "The remaining notes are on the crystal's structure and ground state.", "In a crystal of molecules, the gap in r²SCAN+rVV10 was typically 35 to 45% narrower than by G₀W₀ in our tests."], "values": {"sites": {"C1": {"Vzz_1e21_V_per_m2": 2.61, "asymmetry": 0.22}, "C2": {"Vzz_1e21_V_per_m2": 3.11, "asymmetry": 0.12}, "C3": {"Vzz_1e21_V_per_m2": 2.72, "asymmetry": 0.17}, "C4": {"Vzz_1e21_V_per_m2": 2.71, "asymmetry": 0.44}, "C5": {"Vzz_1e21_V_per_m2": 3.07, "asymmetry": 0.43}, "C6": {"Vzz_1e21_V_per_m2": 4.7, "asymmetry": 0.32}, "C7": {"Vzz_1e21_V_per_m2": 3.4, "asymmetry": 0.31}, "H1": {"Vzz_1e21_V_per_m2": 2.91, "asymmetry": 0.08, "isotope": "2H", "quadrupole_coupling_size_MHz": 0.201, "highest_NQR_line_MHz": 0.155}, "H2": {"Vzz_1e21_V_per_m2": 2.97, "asymmetry": 0.06, "isotope": "2H", "quadrupole_coupling_size_MHz": 0.205, "highest_NQR_line_MHz": 0.157}, "H3": {"Vzz_1e21_V_per_m2": 2.87, "asymmetry": 0.06, "isotope": "2H", "quadrupole_coupling_size_MHz": 0.198, "highest_NQR_line_MHz": 0.152}, "H4": {"Vzz_1e21_V_per_m2": 2.66, "asymmetry": 0.05, "isotope": "2H", "quadrupole_coupling_size_MHz": 0.184, "highest_NQR_line_MHz": 0.14}, "H5": {"Vzz_1e21_V_per_m2": 2.68, "asymmetry": 0.07, "isotope": "2H", "quadrupole_coupling_size_MHz": 0.185, "highest_NQR_line_MHz": 0.142}, "H6": {"Vzz_1e21_V_per_m2": 3.07, "asymmetry": 0.21, "isotope": "2H", "quadrupole_coupling_size_MHz": 0.212, "highest_NQR_line_MHz": 0.17}, "H7": {"Vzz_1e21_V_per_m2": 2.56, "asymmetry": 0.05, "isotope": "2H", "quadrupole_coupling_size_MHz": 0.177, "highest_NQR_line_MHz": 0.135}, "H8": {"Vzz_1e21_V_per_m2": 2.67, "asymmetry": 0.07, "isotope": "2H", "quadrupole_coupling_size_MHz": 0.184, "highest_NQR_line_MHz": 0.141}, "O": {"Vzz_1e21_V_per_m2": -14.0, "asymmetry": 0.44, "isotope": "17O", "quadrupole_coupling_size_MHz": 8.66, "highest_NQR_line_MHz": 2.51}, "N": {"Vzz_1e21_V_per_m2": -6.61, "asymmetry": 0.43, "isotope": "14N", "quadrupole_coupling_size_MHz": 3.27, "highest_NQR_line_MHz": 2.8}, "Cl": {"Vzz_1e21_V_per_m2": 36.3, "asymmetry": 0.02, "Vzz_axis": "towards a neighbouring C", "isotope": "35Cl", "quadrupole_coupling_size_MHz": 71.7, "highest_NQR_line_MHz": 35.9}}}, "structure": {"cell": {"a": 20.245, "b": 7.052, "c": 9.313, "beta": 108.7}, "sites": [["C", "4e", 0, 0.11, 0.25], ["C", "4e", 0, 0.7179, 0.25], ["C", "8f", 0.0484, 0.1844, 0.8662], ["C", "8f", 0.0483, 0.0132, 0.3682], ["C", "8f", 0.0992, 0.1193, 0.4968], ["C", "8f", 0.2103, 0.4765, 0.8774], ["C", "8f", 0.2207, 0.0391, 0.6382], ["H", "4e", 0, 0.2638, 0.25], ["H", "4e", 0, 0.5645, 0.25], ["H", "8f", 0.0866, 0.2614, 0.956], ["H", "8f", 0.0927, 0.0812, 0.6052], ["H", "8f", 0.0904, 0.2721, 0.4817], ["H", "8f", 0.1819, 0.0563, 0.4086], ["H", "8f", 0.2053, 0.3233, 0.8604], ["H", "8f", 0.2048, 0.4849, 0.4861], ["O", "8f", 0.2123, 0.0506, 0.7635], ["N", "8f", 0.1708, 0.0746, 0.5071], ["Cl", "8f", 0.1397, 0.4192, 0.2303]], "relaxed_in": "r²SCAN+rVV10", "starting_structure": "a measured one from the Crystallography Open Database"}, "ground_state": {"method": "r²SCAN+rVV10", "program": "dft", "energy_above_hull_meV_per_atom": 236, "magnetic_order": "none"}, "notes_on_the_results": {"notes": ["Among the atoms of Cl, Vzz lies along 2 different directions.", "By Löwdin's projections, Cl's p orbital along the axis of Vzz holds 1.28 electrons, and the two across it 1.96 each on average. These counts move charge from anions to cations, so they compare only between sites with like neighbours, and to about 0.03 electron. In our tests such counts followed large changes of a gradient, but not always those of about 10%.", "The remaining notes are on the crystal's structure and ground state.", "Its volume ends 8% smaller than in the measured structure from which it began. The calculation leaves out thermal and zero-point expansion."]}, "run_times": {"this_property": ["r²SCAN+rVV10 single point with electric field gradients (64 atoms, 64 k-points): 20 s on 16 vCPUs (AMD EPYC).", "r²SCAN+rVV10 single point (64 atoms, 64 k-points): 34 s on 16 vCPUs (AMD EPYC).", "Together these used 14 vCPU-minutes."]}}